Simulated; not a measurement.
{"step": "Al(CH3)Cl* → AlCl* + CH3*", "face": "Ni₂Al₃(10-11)", "about": "Part of a network of reactions for the thermal atomic layer deposition of Ni2Al3 on itself. The slab was cut from the crystal at rev-vdW-DF2's lattice (a = 4.023, c = 4.895 Å), and is 8.5 Å thick, with its lowest 56% of atoms held and Al outermost. In rev-vdW-DF2 it had the lowest surface energy of 27 endings of 9 low-index faces that aren't polar, each in its smallest cell, at chemical potentials midway between those of the film's equilibria with its two neighbouring solids. In rev-vdW-DF2's tests of this slab with Cl, CO and an adatom, a finer k-mesh than the energies' moved an energy of adsorption by up to 0.01 eV (0.9%), a wider cell (where the site was the same) by 0.01 eV (0.9%), and more held layers by 0.04 eV (2.9%), where the percentages are of those energies' mean size.", "method": "Plane-wave PAW DFT in our DFT code. rev-vdW-DF2 made the structures and vibrations, from starts that learned potentials proposed, and r²SCAN+rVV10, optB88-vdW and RPBE are single points on those structures. optB88-vdW is close kin to rev-vdW-DF2, so their agreement shows little, and RPBE has no dispersion, so it binds large fragments too weakly. A star marks what is adsorbed. Each fragment is alone in its cell on a clean face, where a film that grows is crowded and rough. Energies are electronic, with no zero-point energy unless they say so. The slab is Al60Ni30, with its lowest 50 atoms held, in a cell of 1.21 nm² by 25 Å, with a dipole correction. Its k-mesh is 2×2 shifted for structures and 3×3 for energies, which are extrapolated from a Gaussian smearing of 0.2 eV. Each energy had a search for lower electronic states. rev-vdW-DF2's also tested for a magnet, and the other methods have spin only where it found one. Wavenumbers are with the slab held still, so by the reduced mass the stretch of a bond to one of its atoms is too low, by up to about half where that atom is much the lighter. Reactants and products are each at their lowest found, and apart, from runs that aren't among those timed here. Atoms count as bonded within 1.22 times the sum of their covalent radii plus 0.1 Å, and hollows of different stacking aren't told apart.", "search": "The learned potential PET-MAD began 18 scans and 40 guesses with the bonds half made, and refined the lowest, which it also tried at 24 other places. Another learned potential climbed from 32 copies of the lowest tops. DFT tried 1 of the lowest paths, and a lower one may exist. Moves between sites and conformers are taken to be faster than the step. One calculator jumped between all these structures, which is the likely cause of any warning on its trajectory's energy.", "known_errors": ["Against 15 barriers of small molecules on Ru, Rh, Ir and NiAl, derived from measurements (three are those of functionals that match molecular beams, one of them RPBE), the mean absolute error was 0.41 eV (46% of the mean size) in rev-vdW-DF2, 0.50 (55%) in r²SCAN+rVV10, 0.35 (39%) in optB88-vdW and 0.16 (18%) in RPBE. On average rev-vdW-DF2 put the 7 from the gas 0.56 eV (77%) too low, the 5 splittings on the surface 0.29 eV (31%) too low and the 3 recombinations 0.28 eV (22%) too high. In rev-vdW-DF2, 29 differences between them of over 0.2 eV (0.87 on average) were 58% off, and 86% had the right sign. So rev-vdW-DF2 missed our pass mark (0.2 eV and 25%, with differences under 50% off and 85% right in sign). RPBE met it. Trends between faces are barely tested. No measured case had a halogen, a precursor or a large ligand, or was on Mo or a silicide.", "In all 26 whole reactions that were checked against tabulated enthalpies (of metal halides, carbonyls and RuO₄), all four methods put the way from the gaseous precursor to the film too far uphill, by a mean 1.6 to 1.9 eV a molecule (47% to 57% of the mean size). Their spread doesn't show this error, and how it's shared among the steps is unknown.", "A random 162 steps were searched again on PET-MAD alone, about three times as hard and from another seed. In rev-vdW-DF2 its top was over 0.1 eV lower (about 14% of a typical barrier) in 24, and that much higher in 11. Only 10 of the lower ones were converged saddles that lead to the products, and those were at most 0.5 eV lower.", "As a test of the program alone, VASP made r²SCAN+rVV10 single points on the same structures for 1099 steps of smaller fragments without spin. Its barriers differed from our DFT code's by a mean 0.004 eV (0.6% of their mean size), and by at most 0.03."], "outcome": "The top is a saddle that was converged on DFT's forces, with a negative curvature along its mode. DFT relaxations from its two sides gave the structures before and after it. Those could stop at 0.05 eV/Å, so either may be a shelf and no true minimum.", "top_above_the_reactants_eV": {"rev-vdW-DF2": 0.42, "r²SCAN+rVV10": 0.35, "optB88-vdW": 0.45, "RPBE": 0.44, "range": "0.10 eV, 24% of their mean size (0.10 eV without RPBE)"}, "reaction_energy_eV": {"rev-vdW-DF2": -0.35, "r²SCAN+rVV10": -0.4, "optB88-vdW": -0.36, "RPBE": -0.53, "range": "0.18 eV, 44% of their mean size (0.05 eV without RPBE)", "signs": "agree"}, "rates": {"about": "By transition-state theory, at kT/h over the highest in free energy of the top and the two sides, with no tunnelling, diffusion or count of equivalent paths. Where two fragments meet, a constant is per site, and is to be multiplied by both coverages. The adsorbate's atoms vibrate harmonically on a rigid slab, with imaginary modes and those under 50 cm⁻¹ raised to that, which understates the entropy of what is loosely bound.", "°C": [200, 300, 400], "forward": {"rev-vdW-DF2_zero_point_change_to_the_top_eV": -0.02, "rev-vdW-DF2_prefactor_over_the_top_at_300_°C_per_s": "1.9e+12", "log10_rate_constant_per_s": {"rev-vdW-DF2": [8.0, 8.7, 9.3], "r²SCAN+rVV10": [8.7, 9.4, 9.8], "optB88-vdW": [7.7, 8.5, 9.1], "RPBE": [7.8, 8.6, 9.2], "range": [1.0, 0.9, 0.7], "range_without_RPBE": [1.0, 0.9, 0.7]}}, "backward": {"rev-vdW-DF2_zero_point_change_to_the_top_eV": -0.01, "rev-vdW-DF2_prefactor_over_the_top_at_300_°C_per_s": "1.6e+12", "log10_rate_constant_per_s": {"rev-vdW-DF2": [4.0, 5.5, 6.5], "r²SCAN+rVV10": [4.3, 5.7, 6.7], "optB88-vdW": [3.7, 5.2, 6.3], "RPBE": [2.0, 3.8, 5.1], "range": [2.3, 1.9, 1.6], "range_without_RPBE": [0.6, 0.5, 0.4]}}}, "in_rev-vdW-DF2": {"apart": {"Al(CH3)Cl*": "Al to 2 Al; Cl to 1 Al", "AlCl*": "Al to 4 Al", "CH3*": "C to 1 Al"}, "along_the_path": {"before": {"eV_against_the_top_on_the_structures_mesh": -0.07, "parting_Al1–C2_Å": 2.12, "bonded": "Al to 4 Al; C to 1 Al"}, "top": {"eV_against_the_top_on_the_structures_mesh": 0.0, "parting_Al1–C2_Å": 2.52, "bonded": "Al to 4 Al; C to 1 Al"}, "after": {"eV_against_the_top_on_the_structures_mesh": -0.07, "parting_Al1–C2_Å": 3.13, "bonded": "Al to 4 Al; C to 1 Al"}}, "at_the_top": {"bonds_to_the_slab_Å": {"Al1–Al(s)": [2.61, 2.66, 2.67, 2.68], "C2–Al(s)": [2.09]}, "own_bonds_Å": {"Al1–C2": 2.52, "C2–H3": 1.1, "C2–H4": 1.1, "C2–H5": 1.11, "Al1–Cl6": 2.14}, "bader_charge_e": -0.82, "bader_charges_e": {"Al1": 0.78, "C2": -0.82, "H3": 0.02, "H4": 0.02, "H5": 0.01, "Cl6": -0.82}, "work_function_eV": {"clean": 3.87, "with_it": 4.53}, "largest_move_of_a_slab_atom_Å": 0.45, "wavenumbers_cm-1": "83i 35 81 95 118 146 154 211 395 499 516 643 1169 1383 1387 2893 2961 3005", "structure_Å": "Al1 0.00 0.00 1.89; C2 1.27 2.13 2.34; H3 1.86 1.43 2.95; H4 0.38 2.43 2.90; H5 1.90 3.04 2.27; Cl6 -0.24 -0.37 3.98; Al(s) 1.70 -0.92 0.05; Al(s) -1.60 1.06 0.04; Al(s) 1.10 1.84 0.28; Al(s) -0.97 -1.64 0.10"}}, "run_times": ["a search for a fragment's poses with the learned potential PET-MAD (96 atoms): 522 s on 16 vCPUs (AMD EPYC).", "a search for a step's saddles with the learned potential PET-MAD (96 atoms): 1,279 s on 16 vCPUs (AMD EPYC).", "rev-vdW-DF2 search for a saddle and its ends in our DFT code, with the learned potential PET-MAD choosing the steps (96 atoms): 256 s on 16 vCPUs (AMD EPYC).", "rev-vdW-DF2 relaxation of a slab in our DFT code (90 atoms): 31 s on 16 vCPUs (AMD EPYC).", "rev-vdW-DF2 single point on a slab in our DFT code, with a search for lower electronic states, 3 runs (90 to 96 atoms): 43 to 956 s each on 16 vCPUs (Intel Xeon).", "r²SCAN+rVV10 single point on a slab in our DFT code, with a search for lower electronic states, 2 runs (90 to 96 atoms): 104 to 135 s each on 16 vCPUs (AMD EPYC).", "optB88-vdW single point on a slab in our DFT code, with a search for lower electronic states, 2 runs (90 to 96 atoms): 32 to 73 s each on 16 vCPUs (AMD EPYC).", "RPBE single point on a slab in our DFT code, with a search for lower electronic states, 2 runs (90 to 96 atoms): 34 to 42 s each on 16 vCPUs (AMD EPYC).", "searches for saddles and their ends with a learned potential, and not DFT (96 atoms): 28 s on one shared H100.", "rev-vdW-DF2 force constants of an adsorbate by finite differences in our DFT code (96 atoms): 1,827 s on 16 vCPUs (Intel Xeon)."]}